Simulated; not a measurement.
{"formula": "Cr5Se6S2", "space_group": "P-3m1", "property": "relaxed structure and formation energy", "method": {"name": "r²SCAN", "program": "dft", "known_error": "On magnetic metals in our tests, it missed measured formation enthalpies by 0.08 eV per atom and volumes by 2% on average. Its competing phases and elements may have used any of our builds. Put on one zero, their energies agreed within 0.13 meV per atom in nine of ten, but about one magnetic run in fifty ended in another state."}, "notes": ["A learned potential took the relaxation's first steps, and DFT finished it. No distortion of lower symmetry was looked for, except any that an order of spins or orbitals brings, so the crystal may be unstable against one.", "The hull is built from a list of measured and predicted phases of these elements, in the same method. Most of those were relaxed by a learned potential and then loosely by DFT, which in a few left the potential's cell as it was.", "In our tests the cohesive energies of 22 transition metals missed by 0.4 eV per atom on average, and a compound carries its elements' errors in proportion.", "The states at the Fermi level are averaged over about 0.1 eV.", "A label such as Cr1 counts that element's sites, in the structure's order.", "Our list of phases has no other structure of this formula, so none was compared.", "A non-collinear magnetic order, of which none was calculated, may be lower.", "Without a U, r²SCAN can turn an insulating sulfide or selenide with moments into a metal, as r²SCAN did GaV₄S₈ in our tests, though most such metals had no gap in HSE06 either.", "r²SCAN can give a metal moments that are too large, or that the real one lacks, and can choose the wrong order.", "r²SCAN's large moments on Cr made several metals' volumes over 5% too large in our tests."], "caution": "Some of these results are doubtful; see the notes after them.", "values": {"formation_energy_eV_per_atom": -0.815, "energy_above_hull_meV_per_atom": 41, "cohesive_energy_eV_per_atom": 3.78, "band_gap_eV": 0.0, "states_at_fermi_level_per_eV_per_atom": 0.28, "unenhanced_sommerfeld_coefficient_mJ_per_K2_per_mol_of_atoms": 0.66, "density_g_per_cm3": 5.13, "volume_Å3_per_atom": 19.87, "magnetic_order": "ferrimagnetic", "kind_of_order_is_decided_in_this_method": true, "net_moment_μB_per_formula_unit": 8.12, "dimensions_of_bonding": 3, "is_polar": false, "nearest_neighbours_Å": {"Cr–S": 2.38, "Cr–Se": 2.52}, "neighbours": {"Cr1": "6 Se at 2.53 Å and 2 Cr at 2.87 Å [CrSe₆ octahedron]", "Cr2": "6 Se at 2.52 Å and 2 Cr at 2.87 Å [CrSe₆ octahedron]", "Cr3": "2 S at 2.38 Å and 4 Se at 2.53 Å [CrS₂Se₄ octahedron, angles 85 to 95°]", "Se": "4 Cr (1 at 2.52 and 3 at 2.53 Å)", "S": "3 Cr at 2.38 Å"}, "lowest_mixture_of_other_formulas": [{"formula": "Cr2Se3", "space_group": "R-3", "share_of_atoms": 0.705, "formation_energy_eV_per_atom": -0.834, "structure_is_from": "the Materials Project"}, {"formula": "Cr2S3", "space_group": "R-3", "share_of_atoms": 0.256, "formation_energy_eV_per_atom": -1.044, "structure_is_from": "the Materials Project"}, {"formula": "Se", "share_of_atoms": 0.038}], "energy_above_that_mixture_meV_per_atom": 41}, "structure": {"cell": {"a": 7.212, "c": 5.735}, "sites": [["Cr", "1a", 0, 0, 0], ["Cr", "1b", 0, 0, 0.5], ["Cr", "3e", 0.5, 0, 0], ["Se", "6i", 0.1667, 0.8333, 0.2515], ["S", "2d", "1/3", "2/3", 0.7999]], "relaxed_in": "r²SCAN", "before_relaxation": {"source": "a calculated one, made by putting other elements into a structure from the Materials Project or the Crystallography Open Database and relaxing it with the learned potential PET-OMat", "space_group": "P-3m1", "cell": {"a": 7.165, "c": 5.851}, "sites": [["Cr", "1a", 0, 0, 0], ["Cr", "1b", 0, 0, 0.5], ["Cr", "3e", 0.5, 0, 0], ["Se", "6i", 0.1658, 0.8342, 0.2494], ["S", "2d", "1/3", "2/3", 0.8008]]}}, "notes_on_the_results": {"notes": ["Through its 6 Se, Cr1 shares faces with 2 Cr, and edges with 6 Cr. Through its 6 Se, Cr2 shares faces with 2 Cr, and corners with 12 Cr (Cr–Se–Cr 131°). Through its 4 Se and 2 S, Cr3 shares edges with 6 Cr, and corners with 4 Cr (Cr–Se–Cr 131°).", "The formation energy is relative to antiferromagnetic bcc Cr, trigonal Se and orthorhombic S₈.", "Against the structure on which the magnetic orders were first compared, the lowest one's relaxation strains the crystal by up to 3.7%.", "It has no gap, as the valence and conduction bands overlap, by at least 0.61 eV."]}, "run_times": {"relaxation_and_ground_state": ["The learned potential PET-OMat, first guess at the structure, which DFT may not use (13 atoms): 7 s on 4 vCPUs (Intel Xeon).", "r²SCAN single point, 7 runs (13 atoms): from 13 s (150 k-points, light settings) to 22 s (144 k-points, spin-polarised, light settings) on 4 vCPUs (AMD EPYC), summing to 2.2 min.", "r²SCAN single point, 9 runs (spin-polarised): from 10 s (13 atoms, 150 k-points, light settings) to 37 s (26 atoms, 72 k-points, light settings) on 16 vCPUs (AMD EPYC), summing to 2.5 min.", "r²SCAN relaxation, 3 runs (spin-polarised, 6 steps): from 18 s (13 atoms, 189 k-points) to 54 s (26 atoms, 108 k-points) on 16 vCPUs (AMD EPYC), summing to 94 s.", "r²SCAN single point with band energies, 3 runs (13 atoms, 432 k-points, spin-polarised): from 24 s (bands at 114 k-points) to 55 s (bands at 379 k-points) on 16 vCPUs, summing to 1.8 min.", "Together these used 1.7 vCPU-hours."]}}